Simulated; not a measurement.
{"formula": "Sr3Fe2OsO9", "space_group": "P-3m1", "property": "electric field gradients and quadrupole couplings", "method": {"name": "r²SCAN+U (U = 2.5 eV on Fe)", "program": "dft", "known_error": "In our tests on 74 crystals, none a known magnet or with a U, 83 quadrupole couplings lay typically 10% from the measured ones, but small ones can be far off, and in four salts with nearly degenerate d orbitals Fe's Mössbauer splittings were mostly 1.6 to 3 times too large."}, "notes": ["Spin–orbit coupling is left out, which can move the gradients at and beside Os. In our tests it moved some heavy elements' by next to nothing, and Bi's in Bi₂Se₃ by over half.", "The gradients are those of the magnetic state, whose order, uneven filling of the orbitals or slight distortion can give a site a gradient or an asymmetry that the structure's symmetry forbids.", "The remaining notes are on the crystal's structure and ground state.", "The magnetic orders were compared without spin–orbit coupling, which is strong on Os, and can change which is lowest.", "r²SCAN+U can choose the wrong magnetic order, or give one to a crystal that really has none."], "caution": "Some of these results are doubtful; see the notes after them.", "values": {"sites": null}, "structure": {"cell": {"a": 5.562, "c": 6.844}, "sites": [["Sr", "1a", 0, 0, 0], ["Sr", "2d", "1/3", "2/3", 0.3201], ["Fe", "2d", "1/3", "2/3", 0.8459], ["Os", "1b", 0, 0, 0.5], ["O", "3e", 0.5, 0, 0], ["O", "6i", 0.1627, 0.8373, 0.6599]], "relaxed_in": "r²SCAN+U (U = 2.5 eV on Fe)", "starting_structure": "a calculated one from the Alexandria database"}, "ground_state": {"method": "r²SCAN+U", "program": "dft", "energy_above_hull_meV_per_atom": 0, "magnetic_order": "antiferromagnetic"}, "notes_on_the_results": {"notes": ["The gradients are for atoms at rest. Vzz is the tensor's principal value of largest size, in 10²¹ V/m², and η its asymmetry. C_Q is the size of eQVzz/h, for ¹⁸⁹Os, which has spin 3/2 and Q = +860 mb (Stone, IAEA, INDC(NDS)-0833, 2021). A site's number counts its element's sites in the structure's order. None is given as a value, since a gradient at Os didn't settle.", "The gradient at Os didn't settle, since its Vzz of about +0.70 changes by 0.39 on a coarser mesh of k-points.", "Vzz at other sites: Sr1 +3.31, Sr2 −1.39, Fe +0.93, O1 +5.42, O2 +5.82.", "At another element's site that isn't called unsure, a coarser mesh of k-points may change the gradient by up to a quarter, or by 0.04 × 10²¹ V/m² where it is small.", "The remaining notes are on the crystal's structure and ground state.", "The Os ions lie on a symmetry axis and, by a rough count from the net moment, may have their d level partly filled. Uniform strains that split it led to no clearly lower state, but no run started from a Jahn–Teller distortion that alternates from ion to ion. So r²SCAN+U could have missed a gap that needs such a distortion, or an order of the orbitals or charges.", "The electrons with a U may settle in several states, and this is the lowest that a search found in this cell.", "The ground state's Fermi level lies about 0.6 eV above a gap of about 0.4 eV, with 4 electrons between them for every 30 atoms, and about 0.2 eV below a gap of about 0.6 eV, with 2 holes between them for every 30 atoms.", "The crystal comes out as a metal with its U, which suits insulators: a U favours moments, and an order of charges or orbitals that would open a gap can be missed."]}, "run_times": {"this_property": ["r²SCAN+U single point with electric field gradients, 2 runs (30 atoms, spin-polarised, 800 eV cutoff): 28 s (243 k-points) and 51 s (144 k-points) on 16 vCPUs (AMD EPYC)."]}}